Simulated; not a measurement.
{"formula": "La2RhGa10", "space_group": "I4/mmm", "property": "relaxed structure and formation energy", "method": {"name": "r²SCAN", "program": "dft", "known_error": "On alloys and other crystals with few anions or none in our tests, it missed measured formation enthalpies by 0.05 eV per atom and volumes by 1.5% on average. Its competing phases and elements may have used any of our builds. Put on one zero, their energies agreed within 0.13 meV per atom in nine of ten, but about one magnetic run in fifty ended in another state."}, "notes": ["A learned potential took the relaxation's first steps, and DFT finished it. No distortion of lower symmetry was looked for, except any that an order of spins or orbitals brings, so the crystal may be unstable against one.", "The hull is built from a list of measured and predicted phases of these elements, in the same method. Most of those were relaxed by a learned potential and then loosely by DFT, which in a few left the potential's cell as it was.", "In our tests the cohesive energies of 22 transition metals missed by 0.4 eV per atom on average, and a compound carries its elements' errors in proportion.", "The states at the Fermi level are averaged over about 0.1 eV.", "A label such as Ga1 counts that element's sites, in the structure's order.", "The formation energy is relative to double hcp La, fcc Rh and α-Ga.", "Our list of phases has no other structure of this formula, so none was compared."], "values": {"formation_energy_eV_per_atom": -0.608, "energy_above_hull_meV_per_atom": 0, "cohesive_energy_eV_per_atom": 3.82, "band_gap_eV": 0.0, "states_at_fermi_level_per_eV_per_atom": 0.29, "unenhanced_sommerfeld_coefficient_mJ_per_K2_per_mol_of_atoms": 0.68, "density_g_per_cm3": 7.11, "volume_Å3_per_atom": 19.38, "magnetic_order": "none", "dimensions_of_bonding": 3, "is_polar": false, "nearest_neighbours_Å": {"Ga–Ga": 2.44, "Rh–Ga": 2.54, "La–Ga": 3.24}, "neighbours": {"La": "16 Ga at 3.24 to 3.58 Å", "Rh": "8 Ga at 2.54 Å [cube]", "Ga1": "8 Ga (4 at 2.59 and 4 at 3.08 Å) and 4 La at 3.58 Å [distorted cuboctahedron]", "Ga2": "5 Ga (1 at 2.44 and 4 at 2.59 Å) and 4 La at 3.40 Å", "Ga3": "5 Ga (1 at 2.44 and 4 at 2.63 Å) and 4 La at 3.24 Å", "Ga4": "2 Rh at 2.54 Å, 7 Ga (3 at 2.63 and 4 at 3.08 Å) and 2 La at 3.30 Å"}, "shortest_distances_of_other_pairs_Å": {"La–Rh": 3.8}, "lowest_mixture_of_other_formulas": [{"formula": "LaRhGa6", "space_group": "P4/mmm", "share_of_atoms": 0.41, "formation_energy_eV_per_atom": -0.604, "structure_is_from": "OQMD"}, {"formula": "La2RhGa12", "space_group": "P4/nbm", "share_of_atoms": 0.385, "formation_energy_eV_per_atom": -0.524, "structure_is_from": "Alexandria"}, {"formula": "LaGa3", "space_group": "C2/m", "share_of_atoms": 0.205, "formation_energy_eV_per_atom": -0.682, "structure_is_by_analogy": true}], "energy_above_that_mixture_meV_per_atom": -19}, "structure": {"cell": {"a": 4.357, "c": 26.539}, "sites": [["La", "4e", 0, 0, 0.1432], ["Rh", "2a", 0, 0, 0], ["Ga", "4d", 0, 0.5, 0.25], ["Ga", "4e", 0, 0, 0.3028], ["Ga", "4e", 0, 0, 0.3948], ["Ga", "8g", 0, 0.5, 0.0495]], "relaxed_in": "r²SCAN", "before_relaxation": {"source": "a guess, made by putting other elements into another crystal's structure, and relaxing or resizing it with learned potentials", "space_group": "I4/mmm", "cell": {"a": 4.339, "c": 26.623}, "sites": [["La", "4e", 0, 0, 0.1412], ["Rh", "2a", 0, 0, 0], ["Ga", "4d", 0, 0.5, 0.25], ["Ga", "4e", 0, 0, 0.3027], ["Ga", "4e", 0, 0, 0.3936], ["Ga", "8g", 0, 0.5, 0.0497]]}}, "notes_on_the_results": {"notes": ["The relaxed crystal is itself among the listed phases, one built by analogy with a form of Ce₂PdGa₁₀.", "No moments survive from a start with parallel spins."]}, "run_times": {"relaxation_and_ground_state": ["The learned potential PET-MAD, first guess at the structure, which DFT may not use (13 atoms): 17 s on 4 vCPUs (AMD EPYC).", "r²SCAN single point, 4 runs (13 atoms): from 11 s (128 k-points, light settings) to 24 s (400 k-points) on 4 vCPUs (AMD EPYC), summing to 66 s.", "r²SCAN relaxation (13 atoms, 144 k-points, 5 steps): 10 s on 16 vCPUs (AMD EPYC).", "r²SCAN single point with band energies (13 atoms, 243 k-points, bands at 127 k-points): 15 s on 16 vCPUs (AMD EPYC).", "Together these used 12 vCPU-minutes."]}}